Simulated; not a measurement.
{"formula": "RhIrPt", "space_group": "P4/nmm", "property": "band gap", "method": {"name": "HSE06, without phonons or spin–orbit coupling", "program": "dft", "known_error": "In our tests HSE06 closed several narrow gaps, of up to 0.3 eV, and an optical one of 0.75 eV. A zero can also be false where the real crystal has a lower symmetry."}, "structure": {"origin_choice": 2, "cell": {"a": 2.721, "c": 11.663}, "sites": [["Rh", "2c", 0.25, 0.25, 0.2423], ["Ir", "2c", 0.25, 0.25, 0.9184], ["Pt", "2c", 0.25, 0.25, 0.5887]], "relaxed_in": "r²SCAN", "starting_structure": "a calculated one from the Alexandria database"}, "values": {"band_gap_eV": 0.0, "band_gap_with_spin_orbit_eV": null}, "ground_state": {"method": "r²SCAN", "program": "dft", "energy_above_hull_meV_per_atom": 3, "band_gap_eV": 0.0, "band_gap_with_spin_orbit_eV": 0.0, "magnetic_order": "none"}, "notes_on_the_results": {"notes": ["HSE06 with spin–orbit coupling wasn't run, since so plain a metal would have no gap with it either."]}, "run_times": {"this_property": ["HSE06 single point with band energies (6 atoms, 200 k-points, bands at 10 k-points): 14 s on 16 vCPUs (AMD EPYC)."]}}